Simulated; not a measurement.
{"formula": "Fe3PdN", "space_group": "Pm-3m", "property": "magnetic ground state among collinear orders", "method": {"name": "r²SCAN", "program": "dft", "known_error": "On metals of V to Ni other than oxides and halides in our tests, it told rightly whether a magnet has a net moment or is an antiferromagnet in 82 of 96, made strong magnets' net moments 14% too large on average, and gave moments to 13 of 22 that have no magnetic order."}, "notes": ["The moments are spins alone, and a site's is that within a sphere whose radius is about 0.4 of its atom's shortest bond.", "Moments that are too large can reverse the polarisation's sign, as they do in iron.", "In our tests r²SCAN made most magnetic metals' net moments too large, a few by over half. A weak moment can be several times too large, and even a large one may not be real."], "caution": "Some of these results are doubtful; see the notes after them.", "values": {"magnetic_order": "ferromagnetic", "kind_of_order_is_decided_in_this_method": true, "net_moment_μB_per_formula_unit": 8.78, "magnetisation_T": 1.8, "site_moments_μB": {"Fe": 2.7, "Pd": 0.37, "N": 0.05}, "spin_polarisation_at_fermi_level_percent": -80, "list_of_orders": [{"order": "parallel spins", "energy_meV_per_magnetic_atom": 0}, {"order": "spins opposed in 1/4 of the Fe–Fe pairs at 2.72 Å and half of the bridged Fe–Fe pairs at 3.85 Å", "energy_meV_per_magnetic_atom": 125}, {"order": "spins opposed in half of the Fe–Fe pairs at 2.72 Å and all of the bridged Fe–Fe pairs at 3.85 Å", "energy_meV_per_magnetic_atom": 135}]}, "structure": {"cell": {"a": 3.846}, "sites": [["Fe", "3c", 0, 0.5, 0.5], ["Pd", "1a", 0, 0, 0], ["N", "1b", 0.5, 0.5, 0.5]], "relaxed_in": "r²SCAN", "starting_structure": "a calculated one from the Materials Project"}, "ground_state": {"method": "r²SCAN", "program": "dft", "energy_above_hull_meV_per_atom": 0}, "notes_on_the_results": {"notes": ["By their coarse meshes of k-points, the list's energies can be several meV off.", "The polarisation is averaged over about 0.1 eV, and is negative since it favours the minority spin.", "The pairs that N bridges at over 140° are Fe–N–Fe at 3.85 Å (180°).", "This is the lowest state found from eight collinear starts. The list's distances and energies, per Fe, are from rougher runs with fewer k-points, on the structure relaxed from parallel spins. With the two compared states relaxed and with the full k-points, the best other state of short period (spins opposed in 1/3 of the Fe–Fe pairs at 2.72 Å and 1/3 of bridged Fe–Fe at 3.85 Å) lies 115 meV per Fe higher. An order that turns over less often, as with two layers up and two down, lies closer to parallel spins, at +90 meV per Fe with the full k-points, but isn't counted as the best other state. The list leaves out further states, from +142 up."]}}